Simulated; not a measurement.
{"formula": "TbMnO3", "space_group": "Pnma", "property": "relaxed structure and ground state", "method": {"name": "PBE0", "program": "our DFT code", "in_general": "The crystal is relaxed with density functional theory in our DFT code, a plane-wave PAW code, using PBE0, a hybrid functional with a quarter of exact exchange, with spin. DFT starts from a learned potential's guess (PET-MAD or PET-OMat) where that lies near the starting structure, and from the starting structure too where the guess goes far. A few collinear magnetic orders are tried wherever a moment survives, and the relaxation keeps the starting symmetry unless such an order lowers it. All this is at 0 K, for perfectly ordered crystals, without zero-point energy, spin–orbit coupling, a Hubbard U or long-range dispersion forces. Here r²SCAN relaxes each crystal first and searches its magnetic orders. PBE0 then relaxes it again on a coarser k-mesh, and its energy is corrected to the usual mesh by the change that r²SCAN shows between the two. In HSE06, where we tested it, that leaves an error of about 2 meV per atom in an insulator, and up to 20 in a metal. Where both functionals give a crystal no moments and a gap of over 0.15 eV, and r²SCAN shows that the coarser mesh displaces its structure, that is corrected in the same way.", "caveats": ["Holding 4f in the core can leave false steps in formation energy against La and Lu, which keep it in the valence. We haven't measured them in PBE0. A frozen 4f shell overstates the lanthanides' contraction. In our r²SCAN tests against measured cells, insulators' volumes were typically 2% too large with Pr or Nd and 1 to 2% too small with Dy to Tm, against 0.5% too large with Y, La or Lu.", "Tb's filled 4f level can really lie above the anions' bands, and narrow the gap greatly. Tb₂O₃'s measured optical gap is 3.8 eV (quoted by Gillen et al., arXiv:1208.0503), while in our test HSE06 gave 5.1 with that shell frozen.", "Our PAW files hold the 4f electrons of Tb in the core, as those of a trivalent ion, so its 4f moments and levels are left out unless a method treats that shell by name."]}, "notes": ["Tb is calculated as trivalent, with its 4f electrons held in the core, so their moment and levels are left out. Its PAW file is pslibrary's, regenerated by Quantum ESPRESSO 7.5's atomic code with an added f projector that was set by agreement with VASP."], "structure": {"cell": {"a": 5.883, "b": 7.331, "c": 5.282}, "sites": [["Tb", "4c", 0.0854, 0.25, 0.483], ["Mn", "4a", 0, 0, 0], ["O", "4c", 0.4646, 0.25, 0.6099], ["O", "8d", 0.1695, 0.5527, 0.7045]], "relaxed_in": "PBE0", "starting_structure": "a measured one from the Crystallography Open Database", "before_relaxation": {"space_group": "Pnma", "cell": {"a": 5.856, "b": 7.401, "c": 5.302}, "sites": [["Tb", "4c", 0.081, 0.25, 0.4836], ["Mn", "4a", 0, 0, 0], ["O", "4c", 0.4694, 0.25, 0.6083], ["O", "8d", 0.1733, 0.5523, 0.7085]]}}, "values": {"volume_Å3_per_atom": 11.39, "density_g_per_cm3": 7.64, "band_gap_eV": 3.71, "least_direct_gap_eV": 3.88, "magnetic_order_without_4f_moments": "antiferromagnetic", "net_spin_moment_without_4f_moments_μB_per_formula_unit": 0.0, "largest_atomic_spin_moment_without_4f_moments_μB": 3.27}, "measured": ["Measured at an unlisted temperature: a = 5.856 Å, b = 7.401 Å and c = 5.302 Å (Blasco et al., Physical Review B 62, 5609, 2000; COD 1525688). The relaxed volume is 0.9% smaller. In the measured cell, the relaxed fractional coordinates put every atom within 0.04 Å of its measured place."], "notes_on_the_results": {"notes": ["Relaxed TbMnO₃: space group Pnma, 20 atoms in the primitive cell, 11.39 Å³ per atom, 7.64 g/cm³", "Neighbours: Tb has 8 O at 2.26 to 2.56 Å [1 more O at 3.21 Å]. Mn has 6 O (2 at 1.89, 2 at 1.93 and 2 at 2.26 Å) [MnO₆ octahedron, uneven bonds, angles 86 to 94°]. O1 has 2 Mn at 1.93 Å (143° apart) and 2 Tb at 2.26 and 2.33 Å. O2 has 2 Mn at 1.89 and 2.26 Å and 3 Tb (1 at 2.31, 1 at 2.52 and 1 at 2.56 Å). The shortest Tb–Mn distance is 3.05 Å, Mn–Mn 3.67 Å and Tb–Tb 3.80 Å.", "Formation energy: −2.876 eV per atom, from hcp Tb (space group P6_3/mmc), antiferromagnetic δ-Mn (space group Im-3m, not its usual form) and O₂ molecules.", "Holding 4f in the core can leave false steps in formation energy against La and Lu, which keep it in the valence. We haven't measured them in PBE0. A frozen 4f shell overstates the lanthanides' contraction. In our r²SCAN tests against measured cells, insulators' volumes were typically 2% too large with Pr or Nd and 1 to 2% too small with Dy to Tm, against 0.5% too large with Y, La or Lu. Tb's filled 4f level can really lie above the anions' bands, and narrow the gap greatly. Tb₂O₃'s measured optical gap is 3.8 eV (quoted by Gillen et al., arXiv:1208.0503), while in our test HSE06 gave 5.1 with that shell frozen.", "Magnetism: antiferromagnetic, with no net moment. Spins are opposed in all of the Mn–Mn pairs at 3.67 Å and in none at 3.95 Å. The spins form alternating (010) layers, 3.7 Å apart. The pairs that O bridges at over 140° are Mn–O–Mn at 3.67 Å (143°), all opposed; and Mn–O–Mn at 3.95 Å (144°), all parallel. The moments within atomic spheres, whose radii are about 0.4 of each atom's shortest bond and so grow with it, are Mn ±3.27, O2 ±0.06 μB. Tb's 4f moment is left out, since its 4f electrons are held in the core. r²SCAN searched the magnetic orders from 17 collinear starts, and its best with opposed spins was then relaxed in PBE0, as were parallel spins. In PBE0 it lies 5.1 meV per Mn below them. In r²SCAN itself, the best order with opposed spins lies 6.3 meV per Mn below parallel spins.", "r²SCAN had relaxed the crystal to 11.34 Å³ per atom.", "Band gap (PBE0): 3.71 eV, indirect, from a point near k = (0, 0.5, 0.28) to Γ. The least direct gap is 3.88 eV, at Γ. On this structure r²SCAN's gap is 1.14 eV, and its least direct gap is 1.35 eV. Here k is in the reciprocal axes of the conventional cell."]}, "run_times": {"this_calculation": ["Our DFT code, r²SCAN single point, 6 runs (20 atoms, spin-polarised): from 17 s (32 k-points) to 64 s (64 k-points, light settings) on 4 vCPUs, summing to 4.1 min.", "Our DFT code, r²SCAN single point, 23 runs (spin-polarised): from 6 s (20 atoms, 72 k-points, light settings) to 72 s (40 atoms, 96 k-points) on 16 vCPUs, summing to 7.8 min.", "Our DFT code, r²SCAN relaxation, 4 runs (spin-polarised): from 61 s (20 atoms, 90 k-points, 7 steps) to 3.7 min (40 atoms, 48 k-points, 11 steps) on 16 vCPUs (AMD EPYC), summing to 8.8 min.", "Our DFT code, PBE0 single point, 4 runs (20 atoms, 32 k-points, spin-polarised): 2.4 to 4.6 min each on 16 vCPUs (Intel Xeon), summing to 14 min.", "Our DFT code, PBEsol+U single point, 4 runs (20 atoms, 18 k-points, spin-polarised): 12 to 19 s each on 4 vCPUs, summing to 58 s.", "Our DFT code, PBEsol+U search for the lowest filling of the orbitals, 2 runs (20 atoms, 18 k-points, spin-polarised, light settings): 9 to 24 s each on 4 vCPUs.", "Our DFT code, PBE0 relaxation, 2 runs (20 atoms, 32 k-points, spin-polarised, 6 steps): 9.2 to 13 min each on 16 vCPUs.", "Our DFT code, r²SCAN single point with band energies, 2 runs (20 atoms, 160 k-points, spin-polarised): 24 s (bands at 97 k-points) and 44 s (bands at 23 k-points) on 16 vCPUs.", "Our DFT code, PBE0 single point with band energies (20 atoms, 36 k-points, bands at 2 k-points, spin-polarised): 5.2 min on 16 vCPUs (Intel Xeon).", "Together these used 16 vCPU-hours."]}}